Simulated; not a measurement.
{"material": "InSe on HfNBr", "family": "stacked monolayers of unlike semiconductors", "design": {"first": "HfNBr", "second": "InSe"}, "what": "The band offsets of one monolayer on another. The barrier for an electron is the second sheet's conduction edge less the first's, and for a hole the first's valence edge less the second's. Where a sheet's two faces are of different elements, the one named last faces the other sheet. A polar sheet's free structure may be given either way up. No sheet's stability was tested. Structures are Cartesian, in Å.", "method": "Each free sheet is relaxed in r²SCAN+rVV10 within its structure type, after a rough relaxation in PBEsol. Its band edges against the vacuum are HSE06's, with r²SCAN's shift by spin–orbit coupling. A slightly strained common cell, relaxed in r²SCAN+rVV10, adds the dipole that joining makes. It stands for a twisted or incommensurate stack, on which the spacing and binding depend. The sheets' mixing of states and screening of each other are left out, as are excitons, and an alloy is one ordered cell. All is in VASP, without spin polarisation.", "check_against_measurements": {"summary": "No barrier for electrons was scored against a measurement in this family. Five between dichalcogenides of Mo, W or Pt were missed by 0.07 eV on average (Baranowski 2017, Li 2021, Catanzaro 2023, Zhao 2024, Zhang 2025). The one that was found for another sheet, from MoS₂ into BN, is converted from two measurements for holes that disagree (Xing 2020, Huberich 2026), and the calculation is 1.3 eV under their mean. The barrier for holes failed its check, mostly through doubtful measurements that it missed by up to 2.8 eV, as from WSe₂ into SnS₂ (Zribi 2019). It was 0.4 to 0.5 eV too small into BN from three dichalcogenides (Ulstrup 2019, Sushko 2020, Magorrian 2022), and 0.4 too large from MoSe₂ into PbI₂ (Xiao 2020). From WS₂ into GaS it is 0.97 eV, against 0.58 for stoichiometric GaS and 0.92 for a sulphur-poor film (Lu 2021). The least change below is a guess from those misses. No binding energy was checked.", "properties": {"barrier for electrons": {"bar": "unchecked", "least_change_taken_as_resolved": "0.6 eV"}}, "failed": {"barrier for holes": "an error in a change of 1.12 eV, against a bar of 0.35 and 1.07 for predicting no change, mostly through three doubtful measurements among nine"}}, "caution": "Some of these results are doubtful; see the notes after them.", "first": {"name": "HfNBr", "formula": "HfNBr", "structure_type": "like β-ZrNCl", "edges_against_the_facing_vacuum_eV": {"r2SCAN": {"valence": -6.532, "conduction": -4.19}, "HSE06": {"valence": -6.974, "conduction": -3.95}, "HSE06_with_spin_orbit_shift": {"valence": -6.949, "conduction": -3.977}}, "edges_in_this_cell's_zone": ["0.17 Å⁻¹ from Γ", "K"], "gap_eV": 2.972, "least_direct_gap_eV": 3.448, "vacuum_rise_from_far_to_facing_side_eV": 0.0, "before_relaxing": {"symbols": ["Br", "Hf", "N", "N", "Hf", "Br"], "cell": [[3.62, 0.0, 0.0], [-1.81, 3.135012, 0.0], [0.0, 0.0, 20.620879]], "positions": [[1.81, 1.045004, 7.0], [0.0, 0.0, 9.010439], [-0.0, 2.090008, 9.460439], [0.0, 0.0, 11.160439], [-0.0, 2.090008, 11.610439], [1.81, 1.045004, 13.620879]]}, "relaxed": {"symbols": ["Br", "Hf", "N", "N", "Hf", "Br"], "cell": [[3.603052, 0.0, 0.0], [-1.801526, 3.120334, 0.0], [0.0, 0.0, 20.526347]], "positions": [[1.801526, 1.040111, 7.0], [0.0, -0.0, 8.972012], [0.0, 2.080223, 9.402258], [0.0, -0.0, 11.124088], [0.0, 2.080223, 11.554334], [1.801526, 1.040111, 13.526347]]}}, "second": {"name": "InSe", "formula": "InSe", "structure_type": "like GaSe, with pairs of bonded cations", "edges_against_the_facing_vacuum_eV": {"r2SCAN": {"valence": -6.247, "conduction": -4.191}, "HSE06": {"valence": -6.51, "conduction": -4.098}, "HSE06_with_spin_orbit_shift": {"valence": -6.481, "conduction": -4.092}}, "edges_in_this_cell's_zone": ["0.26 Å⁻¹ from Γ", "Γ"], "gap_eV": 2.388, "least_direct_gap_eV": 2.426, "vacuum_rise_from_far_to_facing_side_eV": 0.0, "before_relaxing": {"symbols": ["Se", "In", "In", "Se"], "cell": [[4.0348, 0.0, 0.0], [-2.0174, 3.494239, 0.0], [0.0, 0.0, 19.238218]], "positions": [[0.0, 2.329493, 7.0], [0.0, 0.0, 8.199109], [0.0, 0.0, 11.039109], [0.0, 2.329493, 12.238218]]}, "relaxed": {"symbols": ["Se", "In", "In", "Se"], "cell": [[4.011502, 0.0, 0.0], [-2.005751, 3.474063, 0.0], [0.0, 0.0, 19.338105]], "positions": [[-0.0, 2.316042, 7.0], [-0.0, 0.0, 8.276036], [-0.0, 0.0, 11.062069], [-0.0, 2.316042, 12.338105]]}}, "alignment": "type I, with both carriers lowest in InSe", "barriers_from_first_into_second_eV": {"electron": -0.03, "hole": -0.554}, "stack": {"principal_strains": [[-0.0177, -0.0177], [0.0187, 0.0187]], "spacing_A": 3.496, "rigid_binding_meV_per_A2": 12.45, "rise_of_second_sheet_by_the_dipole_eV": 0.086, "before_relaxing": {"symbols": ["Br", "Hf", "N", "N", "Hf", "Br", "Br", "Hf", "N", "N", "Hf", "Br", "Br", "Hf", "N", "N", "Hf", "Br", "Br", "Hf", "N", "N", "Hf", "Br", "Se", "In", "In", "Se", "Se", "In", "In", "Se", "Se", "In", "In", "Se"], "cell": [[7.07829, 0.0, 0.0], [-3.539145, 6.129979, 0.0], [0.0, 0.0, 29.176452]], "positions": [[1.769573, 1.021663, 7.0], [0.0, 0.0, 8.972012], [0.0, 2.043327, 9.402258], [0.0, 0.0, 11.124088], [0.0, 2.043327, 11.554334], [1.769573, 1.021663, 13.526347], [0.0, 4.086652, 7.0], [-1.769572, 3.064989, 8.972012], [-1.769572, 5.108316, 9.402258], [-1.769572, 3.064989, 11.124088], [-1.769572, 5.108316, 11.554334], [0.0, 4.086652, 13.526347], [5.308718, 1.021663, 7.0], [3.539145, 0.0, 8.972012], [3.539145, 2.043327, 9.402258], [3.539145, 0.0, 11.124088], [3.539145, 2.043327, 11.554334], [5.308718, 1.021663, 13.526347], [3.539145, 4.086652, 7.0], [1.769573, 3.064989, 8.972012], [1.769573, 5.108316, 9.402258], [1.769573, 3.064989, 11.124088], [1.769573, 5.108316, 11.554334], [3.539145, 4.086652, 13.526347], [2.66943, 0.17, 22.176452], [3.849145, 2.213326, 20.900416], [3.849145, 2.213326, 18.114383], [2.66943, 0.17, 16.838347], [-0.869715, 2.213326, 22.176452], [0.31, 4.256652, 20.900416], [0.31, 4.256652, 18.114383], [-0.869715, 2.213326, 16.838347], [2.66943, 4.256652, 22.176452], [0.31, 0.17, 20.900416], [0.31, 0.17, 18.114383], [2.66943, 4.256652, 16.838347]]}, "relaxed": {"symbols": ["Br", "Hf", "N", "N", "Hf", "Br", "Br", "Hf", "N", "N", "Hf", "Br", "Br", "Hf", "N", "N", "Hf", "Br", "Br", "Hf", "N", "N", "Hf", "Br", "Se", "In", "In", "Se", "Se", "In", "In", "Se", "Se", "In", "In", "Se"], "cell": [[7.07829, 0.0, 0.0], [-3.539145, 6.129979, 0.0], [0.0, 0.0, 29.393582]], "positions": [[1.769758, 1.021652, 7.000015], [-0.000164, 0.000283, 8.992642], [0.000629, 2.043242, 9.446173], [-0.000516, 0.000566, 11.175331], [0.000555, 2.043267, 11.630154], [1.761935, 1.028424, 13.618631], [-1.6e-05, 4.086811, 7.00007], [-1.768966, 3.06483, 8.992787], [-1.769931, 5.108081, 9.446488], [-1.767705, 3.064186, 11.17572], [-1.769897, 5.10802, 11.628597], [0.001765, 4.088164, 13.633378], [5.308699, 1.021867, 7.00004], [3.538936, 5e-06, 8.993007], [3.539244, 2.043584, 9.446543], [3.53847, -0.000282, 11.17629], [3.539322, 2.043606, 11.627779], [5.304362, 1.014823, 13.624843], [3.539036, 4.086743, 7.0], [1.769397, 3.065402, 8.992774], [1.769272, 5.108801, 9.446416], [1.769023, 3.065905, 11.175654], [1.769249, 5.108811, 11.629335], [3.54883, 4.084987, 13.60959], [2.669102, 0.170455, 22.392837], [3.85092, 2.210981, 21.153758], [3.850796, 2.212816, 18.352855], [2.673717, 0.164404, 17.1162], [-0.870039, 2.213348, 22.393582], [0.309312, 4.255985, 21.154318], [0.308055, 4.255575, 18.359841], [-0.865784, 2.217661, 17.111984], [2.669609, 4.256314, 22.392511], [0.310053, 0.170596, 21.154066], [0.309914, 0.17161, 18.353881], [2.661095, 4.258175, 17.123282]]}}, "notes_on_the_results": {"warnings": ["One barrier is too near zero for this method to settle the type of alignment."]}, "run_times": ["r²SCAN+rVV10 relaxation of a free sheet in VASP, on 9×9 k-points (6 atoms): 407 s on 16 vCPUs (AMD EPYC).", "r²SCAN and HSE06 bands of a free sheet in VASP, on 18×18 k-points (6 atoms): 1,938 s on 16 vCPUs (AMD EPYC).", "r²SCAN bands of a free sheet with spin–orbit coupling in VASP, on 36×36 k-points (6 atoms): 774 s on 16 vCPUs (AMD EPYC).", "r²SCAN+rVV10 relaxation of a free sheet in VASP, on 8×8 k-points (4 atoms): 367 s on 16 vCPUs (AMD EPYC).", "r²SCAN and HSE06 bands of a free sheet in VASP, on 12×12 k-points (4 atoms): 353 s on 16 vCPUs (AMD EPYC).", "r²SCAN bands of a free sheet with spin–orbit coupling in VASP, on 24×24 k-points (4 atoms): 667 s on 16 vCPUs (AMD EPYC).", "r²SCAN+rVV10 search for the stack's spacing in VASP, on 3×3 k-points (36 atoms): 1,092 s on 16 vCPUs (AMD EPYC).", "r²SCAN+rVV10 relaxation of the stack in VASP, on 3×3 k-points (36 atoms): 1,797 s on 16 vCPUs (AMD EPYC).", "r²SCAN+rVV10 energy and dipole of the stack in VASP, on 3×3 k-points (36 atoms): 842 s on 16 vCPUs (AMD EPYC).", "r²SCAN+rVV10 energy and dipole of the stack's lower sheet in VASP, on 3×3 k-points (24 atoms): 507 s on 16 vCPUs (AMD EPYC).", "r²SCAN+rVV10 energy and dipole of the stack's upper sheet in VASP, on 3×3 k-points (12 atoms): 244 s on 16 vCPUs (AMD EPYC)."]}